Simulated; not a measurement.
{"formula": "Ba2VO4", "space_group": "I4/mmm", "property": "effective masses", "method": {"name": "r²SCAN+U without spin–orbit coupling or phonons, as the bare bands' conductivity masses, averaged over each edge's carriers at 300 K", "program": "The DFT code and BoltzTraP2 26.3.1"}, "notes": ["A carrier's mass is the harmonic mean over directions.", "The distance to the next band is the least at one k-point, among the states within 0.1 eV of the edge.", "The masses are averaged over magnetic domains.", "The moments are held in their order, which a real crystal may have lost at 300 K. Another order, even of nearly the same energy, can halve or double a heavy mass.", "Values are capped at 50 mₑ. A heavier mass is only rough, and the interpolation's noise can make it far too light.", "These masses can depend strongly on the U, and with the same U two codes differed by a quarter in one of our tests. Real carriers in such a crystal may hop as small polarons, which are left out.", "The remaining notes are on the crystal's structure and ground state.", "r²SCAN+U can choose the wrong magnetic order, or give one to a crystal that really has none.", "A U can give moments to a compound with one d electron that really has none, as it does the metal SrVO₃, and VO₂, whose ions really pair."], "caution": "Some of these results are doubtful; see the notes after them.", "values": {"electron_mass_mₑ": 4.7, "electron_masses_by_direction_mₑ": {"in the ab plane": 8.9, "along c": 2.4}, "electron_density_of_states_mass_mₑ": 7.8, "effective_density_of_conduction_states_at_300_K_per_cm3": 5.5e+20, "distance_to_the_next_conduction_band_of_its_spin_eV": 0.0, "hole_mass_mₑ": 3.6, "hole_masses_by_direction_mₑ": {"in the ab plane": 2.4, "along c": "over 50"}, "hole_density_of_states_mass_mₑ": 6.1, "effective_density_of_valence_states_at_300_K_per_cm3": 3.8e+20, "distance_to_the_next_valence_band_of_its_spin_eV": 1.23}, "structure": {"cell": {"a": 4.037, "c": 13.047}, "sites": [["Ba", "4e", 0, 0, 0.3596], ["V", "2a", 0, 0, 0], ["O", "4c", 0, 0.5, 0], ["O", "4e", 0, 0, 0.1441]], "relaxed_in": "r²SCAN+U (U = 1 eV on V)", "starting_structure": "a calculated one from the Alexandria database"}, "ground_state": {"method": "r²SCAN+U", "program": "dft", "energy_above_hull_meV_per_atom": 21, "magnetic_order": "antiferromagnetic"}, "notes_on_the_results": {"notes": ["Holes: 2.38 mₑ in the ab plane and 3400 along c, with a harmonic mean of 3.57. Their density-of-states mass, with all bands and valleys, is 6.14 mₑ. At the edge's own wavevector, the next band of its spin lies 1.51 eV lower. Among the states within 0.1 eV of the edge, that vertical distance falls to about 1.23 eV.", "The gap of these bands, 1.18 eV, is well under HSE06's, 2.69, but HSE06 can overstate the gaps of such compounds, so either may be the nearer.", "The magnetic cell is twice as large as the crystal's primitive cell. That folds the bands, so the next band can be the same one, brought from another wavevector.", "The remaining notes are on the crystal's structure and ground state.", "The crystal lies 21 meV per atom above another structure of this formula, one from the Materials Project in space group P2_1/c.", "The lowest calculated mixture of competing phases rests on the fitted energy of V, with which that metal's compounds are usually off by 0.1 eV for each of its atoms, and seldom by over 0.3. Alloys and other metal-rich compounds of V are left out in r²SCAN+U, and one of them might lower the mixture."], "on_the_method": {"known_error": "We have no test on magnets or on bands as narrow as its electrons' and holes', whose masses depend strongly on the functional and the U, and whose real carriers often hop as small polarons."}}, "run_times": {"this_property": ["r²SCAN+U single point with band energies, 6 runs (14 atoms, 200 k-points, spin-polarised): from 7 s (bands at 58 k-points) to 28 s (bands at 320 k-points) on 16 vCPUs (AMD EPYC), summing to 1.8 min.", "BoltzTraP2, band interpolation and Boltzmann transport (14 atoms, 6 bands, 420 irreducible k-points): 6 s on 4 vCPUs (AMD EPYC).", "Together these used 29 vCPU-minutes."]}}